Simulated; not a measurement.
{"formula": "Ba8Al10O5(BO3)12", "space_group": "P-1", "property": "relaxed structure and formation energy", "method": {"name": "r²SCAN", "program": "dft", "known_error": "On oxides and halides in our tests, it missed measured formation enthalpies by 0.07 eV per atom and volumes by 1% on average. Its competing phases and elements may have used any of our builds. Put on one zero, their energies agreed within 0.13 meV per atom in nine of ten, but about one magnetic run in fifty ended in another state."}, "notes": ["A learned potential took the relaxation's first steps, and DFT finished it. No distortion of lower symmetry was looked for, except any that an order of spins or orbitals brings, so the crystal may be unstable against one.", "The hull is built from a list of measured and predicted phases of these elements, in the same method. Most of those were relaxed by a learned potential and then loosely by DFT, which in a few left the potential's cell as it was.", "A label such as Ba1 counts that element's sites, in the structure's order.", "The formation energy is relative to bcc Ba, fcc Al, α-rhombohedral B and O₂ molecules.", "Our list of phases has no other structure of this formula, so none was compared.", "The gap in r²SCAN is typically 20 to 30% too narrow, by our tests."], "structure": {"cell": {"a": 9.255, "b": 9.823, "c": 11.109, "alpha": 76.17, "beta": 73.37, "gamma": 78.04}, "sites": [["Ba", "2i", 0.2764, 0.448, 0.8558], ["Ba", "2i", 0.2891, 0.5565, 0.443], ["Ba", "2i", 0.2897, 0.072, 0.4465], ["Ba", "2i", 0.3041, 0.9251, 0.8476], ["Al", "2i", 0.0481, 0.1605, 0.0073], ["Al", "2i", 0.0797, 0.292, 0.7068], ["Al", "2i", 0.0839, 0.7888, 0.7035], ["Al", "2i", 0.3696, 0.863, 0.2045], ["Al", "2i", 0.3973, 0.3659, 0.1866], ["B", "2i", 0.0605, 0.9243, 0.3369], ["B", "2i", 0.0685, 0.426, 0.3344], ["B", "2i", 0.3195, 0.151, 0.0915], ["B", "2i", 0.3823, 0.6585, 0.0601], ["B", "2i", 0.401, 0.2154, 0.6562], ["B", "2i", 0.4035, 0.7153, 0.645], ["O", "1a", 0, 0, 0], ["O", "2i", 0.0344, 0.562, 0.3595], ["O", "2i", 0.0372, 0.0622, 0.3529], ["O", "2i", 0.053, 0.6355, 0.6663], ["O", "2i", 0.0594, 0.1353, 0.6659], ["O", "2i", 0.0593, 0.2857, 0.8665], ["O", "2i", 0.0746, 0.7686, 0.8643], ["O", "2i", 0.2041, 0.8472, 0.3304], ["O", "2i", 0.214, 0.3568, 0.3209], ["O", "2i", 0.2408, 0.1173, 0.0185], ["O", "2i", 0.2741, 0.3138, 0.6346], ["O", "2i", 0.2756, 0.8153, 0.6274], ["O", "2i", 0.3243, 0.2898, 0.0887], ["O", "2i", 0.3624, 0.7981, 0.0747], ["O", "2i", 0.3814, 0.554, 0.1672], ["O", "2i", 0.3953, 0.0429, 0.1674], ["O", "2i", 0.4039, 0.6351, 0.939], ["O", "2i", 0.4217, 0.5838, 0.6215], ["O", "2i", 0.4371, 0.0916, 0.6162], ["O", "2i", 0.4831, 0.2482, 0.7308], ["O", "2i", 0.4957, 0.2475, 0.3013]], "relaxed_in": "r²SCAN", "before_relaxation": {"source": "a calculated one from the Materials Project", "space_group": "P-1", "cell": {"a": 9.354, "b": 9.933, "c": 11.234, "alpha": 76.26, "beta": 73.72, "gamma": 78}, "sites": [["Ba", "2i", 0.2776, 0.448, 0.8553], ["Ba", "2i", 0.2893, 0.5561, 0.4425], ["Ba", "2i", 0.2905, 0.0716, 0.4461], ["Ba", "2i", 0.3043, 0.9248, 0.849], ["Al", "2i", 0.048, 0.1604, 0.0071], ["Al", "2i", 0.0797, 0.2924, 0.7071], ["Al", "2i", 0.0833, 0.7894, 0.7045], ["Al", "2i", 0.369, 0.8624, 0.2047], ["Al", "2i", 0.397, 0.365, 0.1863], ["B", "2i", 0.0605, 0.9235, 0.3369], ["B", "2i", 0.0687, 0.4249, 0.3333], ["B", "2i", 0.3194, 0.15, 0.0914], ["B", "2i", 0.3815, 0.6575, 0.0602], ["B", "2i", 0.4006, 0.2159, 0.6567], ["B", "2i", 0.403, 0.7158, 0.6462], ["O", "1a", 0, 0, 0], ["O", "2i", 0.0349, 0.5607, 0.3578], ["O", "2i", 0.0367, 0.0611, 0.3524], ["O", "2i", 0.0524, 0.637, 0.666], ["O", "2i", 0.0586, 0.1375, 0.664], ["O", "2i", 0.0601, 0.2847, 0.8664], ["O", "2i", 0.0737, 0.7687, 0.865], ["O", "2i", 0.2044, 0.8478, 0.3298], ["O", "2i", 0.2139, 0.3564, 0.3195], ["O", "2i", 0.2401, 0.1173, 0.0187], ["O", "2i", 0.2734, 0.3142, 0.6362], ["O", "2i", 0.2746, 0.8154, 0.6301], ["O", "2i", 0.3254, 0.288, 0.0884], ["O", "2i", 0.3606, 0.7961, 0.0764], ["O", "2i", 0.3807, 0.5525, 0.1662], ["O", "2i", 0.3954, 0.0416, 0.1666], ["O", "2i", 0.4033, 0.6358, 0.9391], ["O", "2i", 0.4223, 0.5856, 0.6208], ["O", "2i", 0.4363, 0.093, 0.6163], ["O", "2i", 0.4839, 0.2487, 0.7303], ["O", "2i", 0.4961, 0.247, 0.3002]]}}, "values": {"formation_energy_eV_per_atom": -3.08, "energy_above_hull_meV_per_atom": 0, "cohesive_energy_eV_per_atom": 6.5, "band_gap_eV": 5.13, "gap_is_direct": false, "least_direct_gap_eV": 5.14, "density_g_per_cm3": 3.85, "volume_Å3_per_atom": 13.09, "magnetic_order": "none", "dimensions_of_bonding": 3, "is_polar": false, "nearest_neighbours_Å": {"B–O": 1.34, "Al–O": 1.72, "Ba–O": 2.68}, "neighbours": {"Ba1": "10 O at 2.73 to 3.35 Å [3 more O at 3.80 to 3.88 Å]", "Ba2 and Ba3": "9 O at 2.68 to 3.14 Å [more O from 3.41 Å]", "Ba4": "10 O (9 at 2.69 to 2.99 and 1 at 3.49 Å) and 2 Al at 3.38 Å [1 more O at 3.67 Å]", "Al1, Al2, Al3 and Al4": "4 O at 1.72 to 1.78 Å [AlO₄ tetrahedron, angles 103 to 116°]", "Al5": "5 O at 1.79 to 1.97 Å [AlO₅ trigonal bipyramid]", "B1, B2, B3, B4, B5 and B6": "3 O at 1.34 to 1.40 Å", "O1": "2 Al at 1.75 Å (180° apart) and 2 Ba at 2.89 Å", "O2, O3, O10, O13 and O14": "1 B at 1.37 to 1.39 Å, 1 Al at 1.73 to 1.79 Å (B–O–Al 129 to 134°) and 1 Ba at 2.69 to 2.85 Å", "O4 and O5": "1 B at 1.37 to 1.38 Å, 1 Al at 1.75 to 1.76 Å (B–O–Al 135 to 139°) and 2 Ba (1 at 2.84 to 2.94 and 1 at 3.34 to 3.49 Å)", "O6": "2 Al at 1.72 and 1.73 Å (139° apart) and 1 Ba at 2.77 Å", "O7": "2 Al at 1.73 and 1.74 Å (136° apart) and 2 Ba at 2.81 and 3.32 Å", "O8, O9, O11, O12, O15, O16, O17 and O20": "1 B at 1.36 to 1.40 Å, 1 Al at 1.76 to 1.97 Å (B–O–Al 123 to 134°) and 2 Ba at 2.77 to 3.14 Å", "O18 and O19": "1 B at 1.34 to 1.35 Å and 3 Ba at 2.68 to 2.79 Å", "O21": "1 B at 1.39 Å, 1 Al at 1.82 Å (B–O–Al 126°) and 2 Ba at 2.71 and 2.73 Å"}, "shortest_distances_of_other_pairs_Å": {"Ba–B": 3.19, "Al–Al": 3.21}, "lowest_mixture_of_other_formulas": [{"formula": "Ba6Al4(B6O13)(B6O14)(BO3)2", "space_group": "P-1", "share_of_atoms": 0.688, "formation_energy_eV_per_atom": -2.962}, {"formula": "BaAl2O4", "space_group": "P6_3", "share_of_atoms": 0.197, "formation_energy_eV_per_atom": -3.326, "structure_is_from": "the Materials Project"}, {"formula": "Ba2Al6O11", "space_group": "Pnnm", "share_of_atoms": 0.115, "formation_energy_eV_per_atom": -3.328, "structure_is_by_analogy": true}], "energy_above_that_mixture_meV_per_atom": -5}, "notes_on_the_results": {"notes": ["Through its 10 O, Ba1 shares faces with 2 Ba, edges with 1 Ba, 4 Al and 2 B, and corners with 1 Ba, 3 Al and 4 B. Through their 9 O, Ba2 and Ba3 each share faces with 2 Ba, edges with 1 Ba, 2 Al and 1 B, and corners with 2 Ba, 3 Al and 7 B. Through its 10 O, Ba4 shares faces with 2 Ba, edges with 1 Ba, 4 Al and 2 B, and corners with 2 Ba, 3 Al and 4 B. Through its 4 to 5 O, each Al shares edges with 1 to 4 Ba, and corners with 1 to 4 Ba, 0 to 3 Al (Al–O–Al 136 to 180°) and 1 to 5 B. Through their 3 O, B1 to B4 each share an edge with 1 Ba, and corners with 3 Ba and 3 Al. Through their 3 O, B5 and B6 each share an edge with 1 Ba, and corners with 5 Ba and 2 Al.", "The relaxed crystal is itself among the listed phases, one from the Materials Project, and the Materials Project or the COD lists a sample in its space group.", "No moments survive from a start with parallel spins.", "The band gap is indirect, from the zone-boundary point k = (0.5, 0.5, 0) to Γ. The least direct gap lies at Γ. Here k is in the reciprocal axes of the conventional cell."]}, "run_times": {"relaxation_and_ground_state": ["The learned potential PET-MAD, first guess at the structure, which DFT may not use (71 atoms): 44 s on 4 vCPUs (AMD EPYC).", "r²SCAN single point, 2 runs (71 atoms): 24 s (12 k-points, spin-polarised) and 33 s (45 k-points) on 16 vCPUs (AMD EPYC).", "r²SCAN relaxation (71 atoms, 12 k-points, 7 steps): 36 s on 16 vCPUs (AMD EPYC).", "r²SCAN single point with band energies, 2 runs (71 atoms, 12 k-points): 53 s (bands at 53 k-points) and 56 s (bands at 74 k-points) on 16 vCPUs (AMD EPYC).", "Together these used 57 vCPU-minutes."]}}